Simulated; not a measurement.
{"material": "amorphous SiO₂/largely crystalline HfO₂ with an oxide layer of 75% Tc and 25% Zr", "family": "dipole layers between amorphous silica and largely crystalline hafnia", "design": {"dopant": "Tc", "codopant": "Zr", "share": 25}, "added_cations_1e14_per_cm2": {"Tc": 5.44, "Zr": 1.81}, "method": "Learned potentials made this structure. NEP89 quenched the two films, and PET-MAD relaxed them, and then, with every mass set to 25 u, melted the middle of the stack at 5000 K, held it at 3200 K for 4.5 ps, cooled it to 1400 K in 9 ps and then to 100 K, and relaxed it. r²SCAN at 500 eV (PAW, Γ point, dipole correction) then relaxed it for up to 12 steps, towards 0.12 eV/Å. Atoms tagged 0 stayed where the potentials put them, and those tagged 2 moved as one body. The undoped stacks' and crystalline oxides' values were calculated beforehand in the DFT code, with the same PAW files. A threshold shift is the vacuum step of a blank, which is the same stack with a layer of HfO₂, less this stack's. In trials with Tc alone, no chain of bonds joined the silica to the hafnia in 8 of 11 cells. The shift of such a cell is that of two separate faces with the oxide between them, and not of a bonded gate stack.", "check_against_measurements": "This method missed its check: for six elements, differences between mean shifts were 0.32 V off, where 0.25 was allowed and predicting no change gives 0.44. That supports a large change's direction, and not its size. The other quantities are unchecked. No measured shift was compared for Tc. No measured shift was compared for Zr.", "limits": "There is no silicon channel, gate metal or fixed charge, and the layer was put at the interface by hand. The potentials have no explicit long-range electrostatics. PET-MAD's energies favour large dipoles more than r²SCAN's do, so it probably exaggerates differences between layers. The slab's free faces can set its gap. The melt's height is fixed by an assumed volume for each oxide, which the added thickness mostly repeats.", "note": "This is one small glass. Its step scatters from glass to glass by 0.6 to 1.2 V, depending on the layer, so only the mean of many is a prediction. A state's shares are as the DFT code divides it among the atoms, and another division would give other shares.", "zero_of_the_shifts": "The blank only adds HfO₂ to HfO₂, which should shift nothing, yet its vacuum step lies 0.26 ± 0.05 V from that of the stack with no layer, for an unknown cause. So the zero of these shifts is unsure by about that much, and those from the blank were mostly more negative than the measured ones. This layer's mean shift is negative from the blank and positive from the stack with no layer, so the calculation doesn't show which way it moves a threshold.", "r2SCAN": {"vacuum_step_hafnia_less_silica_eV": -1.726, "slab_gap_eV": 1.22, "highest_filled_state_shares": {"Si": 0.02, "O": 0.95, "Hf": 0.01, "Zr": 0.01, "Tc": 0.01}, "lowest_empty_state_shares": {"Si": 0.0, "O": 0.48, "Hf": 0.03, "Zr": 0.0, "Tc": 0.49}, "threshold_shift_V": 1.105, "largest_force_left_eV_per_angstrom": 0.725, "dopants": {"Tc": {"effective_coordination_number": 4.1, "oxygen_bond_angstrom": 1.735, "share_of_its_oxygens_on_Si": 0.04, "share_of_its_oxygens_on_Hf": 0.42}, "Zr": {"effective_coordination_number": 5.3, "oxygen_bond_angstrom": 2.08, "share_of_its_oxygens_on_Si": 0.18, "share_of_its_oxygens_on_Hf": 0.55}}, "Si_O_Si_bridges": 46, "oxygens_on_one_Si": 4, "O_O_bonds": 0}, "structure_from_the_learned_potentials": {"cell_angstrom": [10.5, 10.5, 32.0], "elements": "Si O O Si Si O O O O Si O O O Si O Si O Si O O O O Si O Si Si Si Si O O Si O O O Si Si Si Si O O O O Si O O O Si O O O O O O O O Si O O O O O O O O O Si O Si O Si O Si O O O Hf O O Hf O Hf Hf Hf O O Hf Hf O Hf O O O Hf O Hf O O O O O Hf Hf O O Hf O Hf O O O O O O Hf Hf O O Hf O O O O O Hf O Hf O O O Hf O Hf O O O Hf Hf O O Hf O O O O O Zr Tc O Tc O O O Tc O O O O O Tc O O Tc O O O O O O O O O O O Zr O Tc O", "tags": "011110101110101011011100011100110011010010000101001111111101111000100001212211212121211222211211112122212211112111122122121122222212211212112121111111111111111111111111111111111", "positions_angstrom": [[6.169, 8.598, 8.67], [0.851, 9.922, 11.806], [9.478, 3.145, 9.836], [9.829, 9.887, 11.213], [7.927, 6.007, 12.049], [3.147, 6.063, 6.91], [2.398, 4.947, 11.307], [7.966, 6.501, 6.167], [5.265, 8.244, 9.953], [7.611, 8.708, 13.001], [7.494, 4.056, 17.009], [3.481, 0.656, 8.33], [6.567, 5.384, 12.552], [1.668, 5.991, 7.601], [6.135, 8.656, 12.341], [1.436, 3.488, 6.301], [1.759, 8.695, 13.923], [1.926, 8.778, 12.314], [7.749, 8.847, 8.861], [1.917, 4.279, 13.826], [4.947, 1.378, 10.337], [1.515, 7.378, 11.607], [9.06, 3.06, 6.647], [9.16, 4.525, 7.291], [2.323, 1.757, 8.518], [9.97, 4.096, 11.04], [5.036, 5.123, 12.2], [1.536, 6.139, 10.598], [2.502, 4.258, 5.288], [5.231, 5.897, 5.51], [8.652, 7.712, 9.61], [8.86, 4.698, 12.029], [0.892, 1.212, 9.039], [1.892, 6.64, 9.08], [4.826, 8.139, 11.503], [1.986, 3.702, 12.323], [6.396, 6.218, 6.654], [2.377, 7.798, 15.147], [6.425, 4.864, 7.592], [9.197, 1.808, 7.68], [8.322, 7.234, 13.059], [5.918, 7.503, 7.51], [6.14, 3.351, 7.014], [2.119, 2.193, 6.965], [5.834, 2.175, 8.084], [2.995, 2.889, 9.477], [3.899, 4.96, 5.938], [5.686, 9.245, 19.8], [10.445, 3.09, 5.707], [4.702, 3.563, 6.265], [1.396, 6.93, 16.091], [3.066, 2.515, 12.04], [0.093, 5.444, 10.409], [0.512, 3.209, 11.891], [4.482, 6.579, 11.736], [4.038, 2.686, 10.74], [4.966, 3.989, 11.022], [9.339, 0.594, 10.238], [7.493, 2.953, 6.132], [4.419, 4.55, 13.579], [7.786, 6.764, 10.61], [9.811, 8.493, 10.377], [3.497, 9.022, 11.872], [9.209, 6.753, 8.498], [0.376, 6.528, 6.68], [5.028, 0.92, 8.749], [8.646, 9.76, 12.356], [9.854, 1.72, 9.163], [5.696, 10.062, 8.249], [9.309, 6.097, 7.05], [1.32, 4.409, 7.661], [3.192, 5.039, 14.53], [7.38, 10.024, 24.894], [7.337, 3.178, 21.229], [2.127, 2.289, 26.66], [5.631, 3.66, 25.184], [9.123, 3.268, 23.102], [9.482, 8.785, 18.78], [3.882, 6.244, 26.287], [2.244, 0.768, 22.836], [2.13, 3.659, 25.187], [3.928, 2.002, 22.619], [9.13, 8.91, 25.187], [1.308, 1.267, 20.622], [5.633, 5.098, 26.71], [7.517, 1.784, 22.61], [0.239, 7.473, 22.569], [7.379, 7.498, 24.703], [0.382, 6.245, 26.287], [0.378, 7.497, 24.702], [9.13, 7.54, 26.66], [4.161, 0.568, 20.99], [3.974, 8.775, 17.956], [5.632, 10.348, 26.71], [2.304, 4.481, 21.058], [6.058, 8.866, 22.789], [9.19, 6.03, 22.927], [1.67, 4.404, 19.148], [2.128, 7.538, 26.662], [7.347, 5.683, 21.19], [2.13, 8.909, 25.188], [7.382, 6.245, 26.286], [3.875, 7.497, 24.704], [6.968, 1.951, 18.549], [0.381, 0.996, 26.285], [0.38, 10.023, 24.896], [2.232, 9.92, 21.129], [7.217, 0.238, 21.149], [6.117, 8.315, 17.21], [0.704, 9.896, 16.54], [0.377, 2.247, 24.7], [0.027, 6.367, 18.12], [8.164, 8.141, 20.79], [8.989, 4.534, 21.512], [7.516, 7.234, 22.534], [9.13, 10.348, 26.71], [3.874, 2.247, 24.701], [5.591, 4.666, 21.441], [0.382, 4.774, 24.897], [2.131, 10.347, 26.711], [2.19, 3.38, 22.985], [5.628, 2.29, 26.656], [8.526, 7.246, 16.296], [3.62, 7.059, 22.606], [2.133, 5.097, 26.712], [3.881, 0.996, 26.285], [9.128, 2.29, 26.656], [3.881, 4.773, 24.897], [5.628, 7.54, 26.658], [9.131, 3.661, 25.184], [5.218, 2.627, 16.209], [7.381, 0.996, 26.283], [3.88, 10.023, 24.897], [9.387, 0.848, 22.298], [3.94, 3.27, 21.053], [5.63, 8.911, 25.186], [0.59, 1.985, 22.575], [7.376, 2.249, 24.7], [5.553, 6.306, 22.796], [9.118, 9.967, 20.722], [9.132, 5.098, 26.71], [9.095, 8.641, 23.101], [7.382, 4.776, 24.894], [0.41, 9.002, 21.124], [8.755, 0.559, 16.352], [0.285, 2.385, 19.24], [7.014, 7.786, 15.838], [0.148, 1.18, 14.508], [10.404, 0.826, 16.132], [3.235, 2.403, 18.193], [3.32, 8.7, 16.11], [3.458, 6.849, 18.244], [5.508, 9.892, 21.371], [5.654, 0.884, 22.858], [5.952, 4.405, 19.264], [3.243, 6.656, 14.347], [1.795, 6.058, 22.323], [2.69, 9.49, 19.239], [9.369, 7.102, 19.159], [7.297, 9.092, 14.585], [3.894, 5.779, 20.997], [7.333, 3.575, 18.596], [2.024, 8.517, 23.058], [0.416, 2.212, 17.234], [10.092, 6.323, 20.653], [2.841, 1.313, 15.682], [6.183, 6.506, 15.171], [9.017, 3.811, 19.324], [9.478, 0.956, 19.435], [3.925, 8.709, 21.553], [4.747, 0.154, 17.449], [0.312, 3.522, 21.177], [3.136, 4.672, 16.099], [2.135, 5.677, 17.514], [7.914, 6.412, 18.696], [4.004, 1.656, 16.863], [5.524, 3.467, 23.093]]}, "structure_after_r2SCAN": {"cell_angstrom": [10.5, 10.5, 32.0], "elements": "Si O O Si Si O O O O Si O O O Si O Si O Si O O O O Si O Si Si Si Si O O Si O O O Si Si Si Si O O O O Si O O O Si O O O O O O O O Si O O O O O O O O O Si O Si O Si O Si O O O Hf O O Hf O Hf Hf Hf O O Hf Hf O Hf O O O Hf O Hf O O O O O Hf Hf O O Hf O Hf O O O O O O Hf Hf O O Hf O O O O O Hf O Hf O O O Hf O Hf O O O Hf Hf O O Hf O O O O O Zr Tc O Tc O O O Tc O O O O O Tc O O Tc O O O O O O O O O O O Zr O Tc O", "tags": "011110101110101011011100011100110011010010000101001111111101111000100001212211212121211222211211112122212211112111122122121122222212211212112121111111111111111111111111111111111", "positions_angstrom": [[6.169, 8.598, 8.67], [0.868, 9.938, 11.787], [9.509, 3.156, 9.826], [9.848, 9.888, 11.193], [7.945, 6.008, 12.042], [3.147, 6.063, 6.91], [2.415, 4.965, 11.277], [7.966, 6.501, 6.167], [5.28, 8.247, 9.956], [7.643, 8.695, 12.982], [8.094, 4.151, 17.014], [3.481, 0.656, 8.33], [6.572, 5.42, 12.55], [1.668, 5.991, 7.601], [6.157, 8.643, 12.355], [1.436, 3.488, 6.301], [1.833, 8.765, 13.911], [1.957, 8.807, 12.294], [7.749, 8.847, 8.861], [1.933, 4.386, 13.793], [4.944, 1.382, 10.339], [1.535, 7.396, 11.619], [9.06, 3.06, 6.647], [9.16, 4.525, 7.291], [2.323, 1.757, 8.518], [9.975, 4.108, 11.036], [5.057, 5.135, 12.164], [1.54, 6.162, 10.599], [2.502, 4.258, 5.288], [5.231, 5.897, 5.51], [8.661, 7.722, 9.602], [8.847, 4.68, 12.024], [0.892, 1.212, 9.039], [1.892, 6.64, 9.08], [4.846, 8.146, 11.5], [1.998, 3.745, 12.313], [6.396, 6.218, 6.654], [2.533, 7.919, 15.119], [6.425, 4.864, 7.592], [9.197, 1.808, 7.68], [8.353, 7.222, 13.067], [5.918, 7.503, 7.51], [6.14, 3.351, 7.014], [2.119, 2.193, 6.965], [5.834, 2.175, 8.084], [2.996, 2.892, 9.475], [3.899, 4.96, 5.938], [6.463, 9.36, 19.93], [10.445, 3.09, 5.707], [4.702, 3.563, 6.265], [1.609, 7.124, 16.168], [3.08, 2.555, 12.045], [0.087, 5.479, 10.445], [0.528, 3.243, 11.893], [4.488, 6.589, 11.72], [4.043, 2.695, 10.733], [4.981, 3.999, 10.994], [9.338, 0.601, 10.241], [7.493, 2.953, 6.132], [4.442, 4.568, 13.545], [7.803, 6.785, 10.618], [9.833, 8.503, 10.351], [3.526, 9.042, 11.851], [9.209, 6.753, 8.498], [0.376, 6.528, 6.68], [5.028, 0.92, 8.749], [8.673, 9.749, 12.343], [9.854, 1.72, 9.163], [5.696, 10.062, 8.249], [9.309, 6.097, 7.05], [1.32, 4.409, 7.661], [3.234, 5.102, 14.485], [8.06, 10.083, 24.945], [8.007, 3.252, 21.317], [2.806, 2.347, 26.71], [6.31, 3.719, 25.235], [9.829, 3.332, 23.143], [10.099, 8.898, 18.814], [4.562, 6.302, 26.338], [2.942, 0.849, 22.912], [2.81, 3.717, 25.237], [4.583, 2.105, 22.661], [9.809, 8.969, 25.238], [1.883, 1.254, 20.738], [6.312, 5.157, 26.761], [8.228, 1.868, 22.676], [0.891, 7.526, 22.608], [8.058, 7.557, 24.753], [1.062, 6.304, 26.338], [1.057, 7.556, 24.753], [9.809, 7.598, 26.711], [4.84, 0.658, 21.015], [4.285, 8.812, 17.798], [6.311, 10.407, 26.76], [2.962, 4.578, 21.082], [6.775, 8.971, 22.844], [9.859, 6.087, 22.99], [2.291, 4.49, 19.183], [2.807, 7.597, 26.713], [8.017, 5.768, 21.268], [2.809, 8.968, 25.239], [8.061, 6.304, 26.337], [4.554, 7.556, 24.754], [7.67, 2.014, 18.584], [1.06, 1.054, 26.335], [1.06, 10.082, 24.947], [2.872, 9.978, 21.22], [7.917, 0.326, 21.227], [6.363, 8.415, 17.265], [1.078, 10.496, 16.592], [1.056, 2.305, 24.751], [0.401, 6.383, 18.193], [8.874, 8.234, 20.857], [9.67, 4.611, 21.542], [8.193, 7.303, 22.61], [9.81, 10.407, 26.761], [4.553, 2.305, 24.752], [6.264, 4.754, 21.481], [1.061, 4.833, 24.948], [2.81, 10.406, 26.762], [2.86, 3.464, 23.015], [6.307, 2.349, 26.706], [8.736, 7.288, 16.278], [4.287, 7.132, 22.654], [2.812, 5.156, 26.762], [4.56, 1.055, 26.336], [9.807, 2.349, 26.707], [4.56, 4.832, 24.948], [6.307, 7.598, 26.709], [9.81, 3.719, 25.235], [5.222, 3.089, 17.275], [8.06, 1.055, 26.334], [4.559, 10.081, 24.948], [10.066, 0.91, 22.368], [4.582, 3.342, 21.064], [6.309, 8.969, 25.237], [1.26, 2.059, 22.612], [8.055, 2.308, 24.75], [6.214, 6.404, 22.844], [9.838, 10.104, 20.736], [9.811, 5.157, 26.761], [9.768, 8.693, 23.173], [8.061, 4.834, 24.945], [1.062, 9.062, 21.184], [8.984, 0.824, 16.138], [0.995, 2.472, 19.226], [7.208, 7.8, 15.871], [0.504, 1.718, 14.513], [10.606, 1.289, 16.09], [2.863, 1.958, 18.309], [3.543, 8.862, 15.99], [3.824, 6.926, 18.103], [6.197, 10.027, 21.451], [6.329, 0.981, 22.896], [6.643, 4.496, 19.352], [3.334, 6.721, 14.331], [2.455, 6.134, 22.36], [3.292, 9.486, 19.344], [9.841, 7.244, 19.263], [7.366, 9.08, 14.584], [4.559, 5.871, 21.039], [7.978, 3.653, 18.602], [2.695, 8.58, 23.091], [0.407, 2.688, 17.219], [10.711, 6.405, 20.702], [3.519, 1.766, 15.598], [6.352, 6.498, 15.29], [9.611, 3.96, 19.37], [10.131, 1.08, 19.457], [4.64, 8.821, 21.665], [5.012, 0.332, 17.489], [0.979, 3.566, 21.173], [3.206, 4.714, 16.049], [2.392, 5.781, 17.515], [8.351, 6.668, 18.772], [4.147, 1.818, 17.146], [6.158, 3.565, 23.138]]}, "run_times": ["melt and quench of 2 cells with the learned potential PET-MAD, 64 runs (177 atoms): 2,389 to 5,946 s each on 4 vCPUs (AMD EPYC, Intel Xeon).", "r²SCAN relaxation, 128 runs (177 atoms): 175 to 1,146 s each on 16 vCPUs (AMD EPYC, Intel Xeon).", "HSE06 single point, 2 runs (177 atoms): 829 to 1,433 s each on 16 vCPUs (AMD EPYC, Intel Xeon)."]}